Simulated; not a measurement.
{"subject": "Diffusion of Zr in place of Al, with one Al vacancy, along the (112)[1-10] symmetric tilt boundary of CuAl2 (θ phase)", "series": ["Vacancies, alone or with a guest, diffusing along the (112)[1-10] symmetric tilt boundary of CuAl2 (θ phase), in which the moving element changes", "Diffusion of Zr in place of Al, with one Al vacancy, along grain boundaries of CuAl2 (θ phase), in which the boundary changes"], "method": "Plane-wave PAW r²SCAN, at a cutoff of 450 eV, with no spin–orbit coupling, zero-point energy, tunnelling or entropy. The periodic cell has 138 sites and one defect, 9.8 Å from its images. Its size is fixed, as are the atoms at its second boundary, 12.1 Å away. The perfect crystal's cell has 96 sites, and meshes that are about as dense. A learned potential proposed the defect's forms and the hops between them, some of several atoms at once, within about 4.5 Å of the boundary. An optimiser of ours then relaxed on r²SCAN's forces the forms that might be lowest, and the forms and saddles of the lowest routes, aiming at 0.03 eV/Å, on 6 k-points and with a Gaussian smearing of 0.25 eV. Those runs had no spin. It passed by those of the host's hops that the potential, corrected by the case's DFT results, put about 0.3 eV or more under their route's top. Hops in which atoms pass from site to site in a ring round the cell, or that take an antisite about half its width from the rest of the defect, were left out. Each relaxed hop was traced from end to end, in steps that move no atom by more than about 1 Å, so a short one may have no points but its ends and its top. No frequencies were calculated. Each energy is a single point on 31 k-points, with a search for lower electronic states, extrapolated from a smearing of 0.15 eV. There the program solves a few k-points and interpolates to the rest, and the search's trials take a coarser mesh. The other methods are such single points on r²SCAN's deciding structures, on 31 k-points, scaled to their own volume of CuAl2: PBEsol (360 eV, lengths × 1.0011) and RPBE (360 eV, lengths × 1.0199). Lengths, charges and moments are r²SCAN's. A route is a chain of hops that carries Zr on without end, at least partly along the named direction, and its migration barrier is its highest point over that defect's lowest form. A guest and its vacancy or extra atom travel together, within about half the cell's width, so routes on which they part are left out. Of the host's atoms only Al was sent from site to site, so forms and routes with antisites weren't sought, though any that turned up count. They could raise or lower the barrier. Each migration barrier counts from the lowest state in its own cell, so where the boundary binds the mover it can have a higher one than the crystal and still carry more.", "known_errors": "In random cases without a gap, a second search, twice as hard and on another potential, changed the easiest direction's value by 0.03 eV on average (2% of the mean value), and by over 0.1 eV in 4 of 32, and the other direction's by 0.02 eV on average (1% of the mean value), and by over 0.1 eV in 3 of 32. In tests, mostly of metals' grain boundaries, a new search in a cell of about twice the area changed the easiest direction's value by 0.15 eV on average (8% of the mean value), and by over 0.1 eV in 7 of 12, and the other direction's by 0.13 eV on average (6% of the mean value), and by over 0.1 eV in 3 of 11. One ordered boundary or interface at 0 K isn't a real one, which is more disordered and has many routes. ", "lab_check": "Too few measurements could be compared to pass or fail our migration barriers in conducting compounds. The mean error of r²SCAN was 1.56 eV for 3 loosely measured activation energies of guests in films of TiN (205% of their size, with all of ours too high). Such measurements disagree widely, and a film may have open gaps between its grains.", "clean_boundary": {"method": "r²SCAN", "crystal": "θ phase", "disorientation_deg": 59.03, "energy_J_m2": 0.232, "excess_volume_A": 0.06, "roomiest_hole_radius_A": 2.33, "roomiest_hole_radius_in_the_bulk_A": 1.85, "repeat_in_coincidence_cells": 2, "found_by": "A search of 14,672 trials on interatomic potentials, ranked by the learned PET-MAD, varied the grains' slide, the boundary's number of atoms and its repeat, at the crystal's composition. r²SCAN relaxed the lowest candidates, and this is the lowest of those that ended soundly, or the simplest that ties with it."}, "doubts": ["At the boundary a lone Al vacancy's lowest form has antisites in r²SCAN. Those weren't sought systematically beside the guest, so the pair may be only metastable, and its values don't compare with that vacancy's.", "Some of these results are doubtful; see the notes after them."], "in_the_perfect_crystal": [{"defect": "Zr in place of Al, with one Al vacancy", "searched": {"PET-MAD": {"starts": 122, "forms": 27, "paths": 54}, "r²SCAN": {"forms": 5, "paths": 5, "further_tops_looked_at": 2}}, "forms": [{"form": "A", "Zr": {"neighbours_A": {"Al": [2.86, 2.87, 2.87, 2.87, 2.99, 2.99, 3.53, 3.53, 3.55, 3.55], "Cu": [3.18, 3.18, 3.18, 3.18, 3.18, 3.18, 3.18, 3.19]}, "next_atom_beyond_those_A": 4.4, "Voronoi_volume_A3": 19.9, "from_the_nearest_Al_site_A": 1.35, "Bader_charge_e": 1.29}, "emptiest_Al_site_before_it_was_emptied": {"neighbours_A": {"Cu": [2.56, 2.56, 2.56, 2.56], "Al": [2.7, 2.85, 2.85, 3.07, 3.07, 3.07, 3.07, 3.19, 3.19, 3.19, 3.19]}, "next_atom_beyond_those_A": 4.24, "Voronoi_volume_A3": 15.6}, "nearest_atom_to_that_site_now_A": 1.35, "Zr_to_that_A": 1.35, "over_the_lowest_form_eV": {"r²SCAN": 0.0}}, {"form": "B", "Zr": {"neighbours_A": {"Cu": [2.67, 2.68, 2.75, 2.76], "Al": [2.86, 2.95, 2.95, 2.95, 3.11, 3.11, 3.16, 3.17, 3.21, 3.22]}, "next_atom_beyond_those_A": 4.11, "Voronoi_volume_A3": 18.2, "from_the_nearest_Al_site_A": 0.17, "Bader_charge_e": 1.27}, "emptiest_Al_site_before_it_was_emptied": {"neighbours_A": {"Cu": [2.56, 2.56, 2.56, 2.56], "Al": [2.7, 2.85, 2.85, 3.07, 3.07, 3.07, 3.07, 3.19, 3.19, 3.19, 3.19]}, "next_atom_beyond_those_A": 4.24, "Voronoi_volume_A3": 15.6}, "nearest_atom_to_that_site_now_A": 2.58, "Zr_to_that_A": 2.7, "over_the_lowest_form_eV": {"r²SCAN": 1.37}}, {"form": "C", "Zr": {"neighbours_A": {"Cu": [2.8, 2.81, 2.81, 2.82], "Al": [2.83, 2.91, 2.91, 2.96, 2.96, 3.05, 3.09, 3.09]}, "next_atom_beyond_those_A": 3.55, "Voronoi_volume_A3": 18.3, "from_the_nearest_Al_site_A": 0.47}, "emptiest_Al_site_before_it_was_emptied": {"neighbours_A": {"Cu": [2.56, 2.56, 2.56, 2.56], "Al": [2.7, 2.85, 2.85, 3.07, 3.07, 3.07, 3.07, 3.19, 3.19, 3.19, 3.19]}, "next_atom_beyond_those_A": 4.24, "Voronoi_volume_A3": 15.6}, "nearest_atom_to_that_site_now_A": 2.59, "Zr_to_that_A": 3.1, "over_the_lowest_form_eV": {"r²SCAN": 1.4}}], "main_hops": [{"hop": 1, "between_forms": ["C", "one that isn't listed"], "atoms_that_move_A": [["Al", 2.84]], "Al_at_the_top": {"neighbours_A": {"Al": [2.79, 2.79, 2.8, 2.81, 2.94, 2.95], "Cu": [3.16, 3.18, 3.21, 3.22, 3.22, 3.23, 3.23, 3.24]}, "next_atom_beyond_those_A": 3.65, "Voronoi_volume_A3": 20.0}, "top_over_the_lowest_form_eV": {"r²SCAN": 1.92}}, {"hop": 2, "between_forms": ["B", "C"], "atoms_that_move_A": [["Zr", 2.96]], "Zr_at_the_top": {"neighbours_A": {"Cu": [2.54, 2.54]}, "next_atom_beyond_those_A": 2.85, "Voronoi_volume_A3": 19.3, "Bader_charge_e": 1.28}, "top_over_its_two_ends_eV": {"r²SCAN": [0.66, 0.63]}, "top_over_the_lowest_form_eV": {"r²SCAN": 2.03}}], "lowest_route_in_any_direction": {"hops_in_a_repeat": 12, "repeat_A": 4.8, "highest_hop": 2, "migration_barrier_eV": {"r²SCAN": 2.03, "PBEsol": 1.82, "RPBE": 1.73}}}], "at_the_boundary": [{"defect": "Zr in place of Al, with one Al vacancy", "searched": {"PET-MAD": {"starts": 732, "forms": 397, "paths": 314}, "r²SCAN": {"forms": 67, "paths": 40, "further_tops_looked_at": 9}}, "forms": [{"form": "A", "Zr": {"height_A": 4.02, "neighbours_A": {"Al": [2.88, 2.89, 2.9, 2.98, 3.01, 3.04, 3.2, 3.39, 3.6, 3.64], "Cu": [3.12, 3.13, 3.18, 3.21, 3.22, 3.27, 3.27, 3.3]}, "next_atom_beyond_those_A": 4.37, "Voronoi_volume_A3": 20.0, "from_the_nearest_Al_site_A": 1.26}, "emptiest_Al_site_before_it_was_emptied": {"height_A": 4.07, "neighbours_A": {"Cu": [2.54, 2.55, 2.56, 2.57], "Al": [2.66, 2.85, 2.86, 3.04, 3.08, 3.09, 3.11, 3.19, 3.2, 3.21, 3.22]}, "next_atom_beyond_those_A": 4.23, "Voronoi_volume_A3": 15.5}, "nearest_atom_to_that_site_now_A": 1.41, "Zr_to_that_A": 1.41, "over_the_lowest_form_eV": {"r²SCAN": 0.0}}, {"form": "B", "Zr": {"height_A": 4.0, "neighbours_A": {"Al": [2.88, 2.88, 2.91, 3.01, 3.02, 3.06, 3.2, 3.27, 3.62, 3.63], "Cu": [3.11, 3.16, 3.2, 3.23, 3.26, 3.26, 3.26, 3.3]}, "next_atom_beyond_those_A": 4.38, "Voronoi_volume_A3": 20.1, "from_the_nearest_Al_site_A": 1.3}, "emptiest_Al_site_before_it_was_emptied": {"height_A": 4.08, "neighbours_A": {"Cu": [2.54, 2.55, 2.55, 2.59], "Al": [2.67, 2.81, 2.85, 2.95, 3.08, 3.09, 3.14]}, "next_atom_beyond_those_A": 3.2, "Voronoi_volume_A3": 15.5}, "nearest_atom_to_that_site_now_A": 1.38, "Zr_to_that_A": 1.38, "over_the_lowest_form_eV": {"r²SCAN": 0.01}}, {"form": "C", "Zr": {"height_A": 3.76, "neighbours_A": {"Al": [2.85, 2.86, 2.86, 2.96, 2.96, 2.99, 3.3, 3.34, 3.53, 3.64], "Cu": [3.17, 3.17, 3.21, 3.23, 3.24, 3.25, 3.25, 3.37]}, "next_atom_beyond_those_A": 4.43, "Voronoi_volume_A3": 19.9, "from_the_nearest_Al_site_A": 1.33}, "emptiest_Al_site_before_it_was_emptied": {"height_A": 3.83, "neighbours_A": {"Cu": [2.52, 2.57, 2.6, 2.63], "Al": [2.66, 2.73, 2.85, 3.01, 3.01, 3.04, 3.11, 3.19, 3.23, 3.23, 3.28]}, "next_atom_beyond_those_A": 4.19, "Voronoi_volume_A3": 15.5}, "nearest_atom_to_that_site_now_A": 1.33, "Zr_to_that_A": 1.33, "over_the_lowest_form_eV": {"r²SCAN": 0.03}}, {"form": "D", "Zr": {"height_A": 0.88, "neighbours_A": {"Cu": [2.64, 2.77, 2.88, 2.9, 3.09], "Al": [2.81, 2.92, 2.94, 2.97, 2.98, 3.01, 3.04, 3.12, 3.12, 3.23, 3.33]}, "next_atom_beyond_those_A": 4.27, "Voronoi_volume_A3": 16.8, "from_the_nearest_Al_site_A": 0.24}, "emptiest_Al_site_before_it_was_emptied": {"height_A": 1.85, "neighbours_A": {"Cu": [2.39, 2.42, 2.48, 2.53], "Al": [2.7, 2.72, 2.84, 2.98, 3.01]}, "next_atom_beyond_those_A": 3.06, "Voronoi_volume_A3": 14.5}, "nearest_atom_to_that_site_now_A": 2.16, "Zr_to_that_A": 4.5, "over_the_lowest_form_eV": {"r²SCAN": 0.65}}, {"form": "E", "Zr": {"height_A": 1.07, "neighbours_A": {"Cu": [2.62, 2.74, 3.01, 3.05, 3.1], "Al": [2.81, 2.91, 2.92, 3.01, 3.01, 3.01, 3.07, 3.1, 3.11]}, "next_atom_beyond_those_A": 3.6, "Voronoi_volume_A3": 18.3, "from_the_nearest_Al_site_A": 0.28}, "emptiest_Al_site_before_it_was_emptied": {"height_A": 2.4, "neighbours_A": {"Cu": [2.54, 2.55, 2.59, 2.69, 2.83], "Al": [2.84, 2.84, 2.86, 2.88, 3.04, 3.04, 3.06, 3.11, 3.18, 3.22]}, "next_atom_beyond_those_A": 4.21, "Voronoi_volume_A3": 15.4}, "nearest_atom_to_that_site_now_A": 2.4, "Zr_to_that_A": 2.63, "over_the_lowest_form_eV": {"r²SCAN": 0.91}}, {"form": "F", "Zr": {"height_A": 2.33, "neighbours_A": {"Cu": [2.7, 2.74, 2.75, 2.81, 2.88], "Al": [2.84, 2.9, 2.95, 3.02, 3.05, 3.06, 3.08, 3.13, 3.15]}, "next_atom_beyond_those_A": 3.96, "Voronoi_volume_A3": 17.6, "from_the_nearest_Al_site_A": 0.1}, "emptiest_Al_site_before_it_was_emptied": {"height_A": 1.06, "neighbours_A": {"Cu": [2.47, 2.58, 2.59], "Al": [2.76, 2.78, 2.88, 2.92, 3.0, 3.03, 3.06, 3.11, 3.13, 3.15]}, "next_atom_beyond_those_A": 3.18, "Voronoi_volume_A3": 15.9}, "nearest_atom_to_that_site_now_A": 2.43, "Zr_to_that_A": 2.86, "over_the_lowest_form_eV": {"r²SCAN": 0.94}}, {"form": "G", "Zr": {"height_A": 1.96, "neighbours_A": {"Cu": [2.66, 3.0, 3.01, 3.03, 3.19, 3.22, 3.32, 3.37, 3.43], "Al": [2.85, 2.88, 2.88, 2.98, 3.21, 3.31, 3.31]}, "next_atom_beyond_those_A": 3.65, "Voronoi_volume_A3": 19.2, "from_the_nearest_Al_site_A": 1.14}, "emptiest_Al_site_before_it_was_emptied": {"height_A": 0.68, "neighbours_A": {"Cu": [2.45, 2.5, 2.52, 2.56, 2.61, 2.77], "Al": [2.66, 2.7, 2.76, 2.84, 2.9, 3.08]}, "next_atom_beyond_those_A": 3.63, "Voronoi_volume_A3": 13.7}, "nearest_atom_to_that_site_now_A": 1.21, "Zr_to_that_A": 2.22, "host_atoms_well_off_their_sites": 2, "over_the_lowest_form_eV": {"r²SCAN": 1.09}}, {"form": "H", "Zr": {"height_A": 0.3, "neighbours_A": {"Cu": [2.57, 2.68, 2.72, 2.95, 3.19], "Al": [2.88, 2.9, 2.91, 2.94, 2.96, 2.98, 3.05, 3.28, 3.38]}, "next_atom_beyond_those_A": 4.02, "Voronoi_volume_A3": 17.6, "from_the_nearest_Al_site_A": 0.38}, "emptiest_Al_site_before_it_was_emptied": {"height_A": 2.73, "neighbours_A": {"Cu": [2.51, 2.52, 2.61, 2.63], "Al": [2.76, 2.81, 2.83, 2.86, 3.04, 3.1, 3.1, 3.11, 3.14, 3.15]}, "next_atom_beyond_those_A": 3.67, "Voronoi_volume_A3": 15.6}, "nearest_atom_to_that_site_now_A": 2.5, "Zr_to_that_A": 3.68, "over_the_lowest_form_eV": {"r²SCAN": 1.66}}, {"form": "I", "Zr": {"height_A": 0.25, "neighbours_A": {"Cu": [2.56, 2.63, 2.77, 2.93, 3.23], "Al": [2.84, 2.9, 2.94, 2.95, 2.95, 3.07]}, "next_atom_beyond_those_A": 3.34, "Voronoi_volume_A3": 18.4, "from_the_nearest_Al_site_A": 0.31}, "emptiest_Al_site_before_it_was_emptied": {"height_A": 0.2, "neighbours_A": {"Cu": [2.45, 2.46, 2.54], "Al": [2.72, 2.76, 2.81, 2.84, 2.84, 2.87, 2.9, 3.06]}, "next_atom_beyond_those_A": 3.19, "Voronoi_volume_A3": 14.9}, "nearest_atom_to_that_site_now_A": 2.09, "Zr_to_that_A": 3.07, "over_the_lowest_form_eV": {"r²SCAN": 1.72}}, {"form": "J", "Zr": {"height_A": 2.22, "neighbours_A": {"Cu": [2.58, 2.66, 2.67, 2.73], "Al": [2.8, 2.8, 2.9, 2.95, 2.95, 3.0, 3.13, 3.27]}, "next_atom_beyond_those_A": 3.4, "Voronoi_volume_A3": 17.4, "from_the_nearest_Al_site_A": 0.3}, "emptiest_Al_site_before_it_was_emptied": {"height_A": 1.96, "neighbours_A": {"Cu": [2.49, 2.52, 2.57, 2.6], "Al": [2.7, 2.83, 2.85, 2.86, 3.1]}, "next_atom_beyond_those_A": 3.18, "Voronoi_volume_A3": 15.8}, "nearest_atom_to_that_site_now_A": 2.47, "Zr_to_that_A": 3.1, "over_the_lowest_form_eV": {"r²SCAN": 1.73}}], "main_hops": [{"hop": 1, "between_forms": ["E", "F"], "atoms_that_move_A": [["Zr", 2.6]], "Zr_at_the_top": {"height_A": 1.94, "neighbours_A": {"Cu": [2.6, 2.61, 2.83, 2.94, 2.99], "Al": [2.83, 2.85, 2.86, 3.18, 3.19, 3.25]}, "next_atom_beyond_those_A": 3.55, "Voronoi_volume_A3": 19.5}, "top_over_its_two_ends_eV": {"r²SCAN": [0.66, 0.64]}, "top_over_the_lowest_form_eV": {"r²SCAN": 1.58}}, {"hop": 2, "between_forms": ["one that isn't listed", "one that isn't listed"], "atoms_that_move_A": [["Al", 3.18]], "Al_at_the_top": {"height_A": 0.08, "neighbours_A": {"Cu": [2.34, 2.4], "Al": [2.61, 2.76]}, "next_atom_beyond_those_A": 3.0, "Voronoi_volume_A3": 19.6}, "top_over_the_lowest_form_eV": {"r²SCAN": 1.65}}, {"hop": 3, "between_forms": ["one that isn't listed", "one that isn't listed"], "atoms_that_move_A": [["Al", 2.85]], "Al_at_the_top": {"height_A": 0.23, "neighbours_A": {"Cu": [2.35, 2.42, 2.62, 2.79], "Al": [2.68, 2.83], "Zr": [2.72]}, "next_atom_beyond_those_A": 3.38, "Voronoi_volume_A3": 18.7}, "top_over_the_lowest_form_eV": {"r²SCAN": 1.71}}, {"hop": 4, "between_forms": ["one that isn't listed", "D"], "atoms_that_move_A": [["Al", 2.49]], "Al_at_the_top": {"height_A": 1.18, "neighbours_A": {"Cu": [2.28, 2.29]}, "next_atom_beyond_those_A": 2.6, "Voronoi_volume_A3": 18.5}, "top_over_the_lowest_form_eV": {"r²SCAN": 1.72}}, {"hop": 5, "between_forms": ["D", "E"], "atoms_that_move_A": [["Al", 3.08]], "Al_at_the_top": {"height_A": 1.74, "neighbours_A": {"Cu": [2.4, 2.46, 2.57, 2.75, 3.03], "Al": [2.56, 2.58, 2.62]}, "next_atom_beyond_those_A": 3.37, "Voronoi_volume_A3": 17.0}, "top_over_its_two_ends_eV": {"r²SCAN": [1.12, 0.85]}, "top_over_the_lowest_form_eV": {"r²SCAN": 1.76}}, {"hop": 6, "between_forms": ["J", "G"], "atoms_that_move_A": [["Al", 3.18], ["Cu", 1.68], ["Zr", 1.39]], "Zr_at_the_top": {"height_A": 2.24, "neighbours_A": {"Cu": [2.56, 2.65, 2.7, 2.74], "Al": [2.73, 2.79, 2.9, 2.91, 2.91, 3.01, 3.08, 3.09]}, "next_atom_beyond_those_A": 3.42, "Voronoi_volume_A3": 16.3}, "top_over_its_two_ends_eV": {"r²SCAN": [0.33, 0.98]}, "top_over_the_lowest_form_eV": {"r²SCAN": 2.07}}, {"hop": 7, "between_forms": ["one that isn't listed", "H"], "atoms_that_move_A": [["Al", 2.98], ["Zr", 1.5], ["Cu", 0.8]], "Zr_at_the_top": {"height_A": 0.2, "neighbours_A": {"Cu": [2.57, 2.72, 2.78, 2.92, 3.24], "Al": [2.86, 2.88, 2.88, 2.89, 2.97, 2.98, 3.07]}, "next_atom_beyond_those_A": 3.51, "Voronoi_volume_A3": 18.0}, "top_over_the_lowest_form_eV": {"r²SCAN": 2.09}}, {"hop": 8, "between_forms": ["I", "H"], "atoms_that_move_A": [["Al", 2.47]], "Al_at_the_top": {"height_A": 1.54, "neighbours_A": {"Cu": [2.51, 2.67], "Al": [2.64, 2.64, 2.76, 2.93], "Zr": [2.95]}, "next_atom_beyond_those_A": 3.28, "Voronoi_volume_A3": 18.9}, "top_over_its_two_ends_eV": {"r²SCAN": [0.44, 0.5]}, "top_over_the_lowest_form_eV": {"r²SCAN": 2.16}}], "lowest_route_along_[1-10]": {"hops_in_a_repeat": 28, "repeat_A": {"[1-10]": 8.49, "[11-1]": 4.88}, "highest_hop": 8, "migration_barrier_eV": {"r²SCAN": 2.16, "PBEsol": 1.77, "RPBE": 1.57}}, "lowest_route_along_[11-1]": {"hops_in_a_repeat": 19, "repeat_A": {"[1-10]": 0.0, "[11-1]": 9.75}, "highest_hop": 5, "migration_barrier_eV": {"r²SCAN": 1.76, "PBEsol": 1.69, "RPBE": 1.37}}}], "result": {"in the perfect crystal": {"migration_barrier_eV": {"r²SCAN": 2.03, "PBEsol": 1.82, "RPBE": 1.73}}, "along [1-10]": {"migration_barrier_eV": {"r²SCAN": 2.16, "PBEsol": 1.77, "RPBE": 1.57}}, "along [11-1]": {"migration_barrier_eV": {"r²SCAN": 1.76, "PBEsol": 1.69, "RPBE": 1.37}}, "segregation_energy_eV_negative_if_bound": {"r²SCAN": -0.09, "PBEsol": -0.07, "RPBE": -0.04}, "easiest_top_over_the_lowest_state_in_the_perfect_crystal_eV": {"r²SCAN": 1.68, "PBEsol": 1.62, "RPBE": 1.33}, "easiest_direction_less_the_perfect_crystal_eV": {"r²SCAN": -0.27, "PBEsol": -0.13, "RPBE": -0.36}, "agreement": "The methods agree on the sign. In r²SCAN, PBEsol and RPBE the migration barrier is lower along the boundary. They span 0.23 eV, or 64% of the largest.", "with_the_segregation_energy_counted": {"about": "That difference plus the segregation energy is the change in the activation energy of the flux that this defect carries, while it's dilute and in equilibrium with the perfect crystal. A strongly bound one soon fills its sites, and then gains less. Another defect may carry more.", "easiest_direction_less_the_perfect_crystal_eV": {"r²SCAN": -0.36, "PBEsol": -0.2, "RPBE": -0.4}, "agreement": "The methods agree on the sign. In r²SCAN, PBEsol and RPBE that flux has a lower activation energy along the boundary. They span 0.20 eV, or 50% of the largest."}, "log10_rates": {"about": "The common logarithm of (kT/h) exp(−E/kT), per second, with that migration barrier as E. The prefactor is assumed, and entropies and correlation are left out, so it may be off by a few powers of ten. It's for a defect that is already there.", "at_100_C": {"easiest direction": {"r²SCAN": -10.9, "PBEsol": -9.9, "RPBE": -5.6, "spread": 5.3}, "perfect crystal": {"r²SCAN": -14.5, "PBEsol": -11.7, "RPBE": -10.5, "spread": 4.0}}, "at_400_C": {"easiest direction": {"r²SCAN": -0.0, "PBEsol": 0.5, "RPBE": 2.9, "spread": 2.9}, "perfect crystal": {"r²SCAN": -2.1, "PBEsol": -0.5, "RPBE": 0.2, "spread": 2.3}}}}, "structures": {"of": "Zr in place of Al, with one Al vacancy, at the boundary, relaxed in r²SCAN", "cell_A": [[8.4873, 4.8752, 0.0], [0.0, 9.7504, 0.0], [0.0, 0.0, 24.1337]], "boundary_at_z_A": 12.07, "symbols": "Cu Cu Cu Cu Cu Cu Cu Cu Cu Cu Cu Al Al Al Al Al Al Al Al Al Al Al Al Al Al Al Cu Cu Cu Cu Cu Cu Cu Cu Cu Cu Cu Cu Cu Cu Cu Cu Cu Cu Cu Cu Cu Cu Cu Cu Cu Cu Cu Cu Cu Cu Cu Cu Cu Cu Cu Al Al Al Al Al Al Al Al Al Al Al Al Al Al Al Al Al Al Al Al Al Al Al Al Al Al Al Al Al Al Al Al Al Al Al Al Al Al Al Al Al Al Al Al Al Al Al Al Al Al Al Al Al Al Al Al Al Al Al Al Al Al Al Al Al Al Al Al Al Al Al Al Al Al Al Zr", "lowest_form_A": [[2.21, 10.49, 0.03], [5.4, 8.66, 0.21], [7.33, 7.24, 1.54], [7.44, 12.09, 1.56], [3.24, 7.19, 1.64], [3.24, 2.31, 1.65], [5.28, 12.27, 22.18], [5.28, 7.36, 22.19], [1.08, 7.25, 22.24], [1.07, 2.35, 22.29], [2.49, 5.52, 24.07], [5.26, 6.21, 0.24], [5.37, 11.35, 0.3], [1.02, 3.48, 0.87], [1.04, 8.43, 1.06], [6.68, 4.68, 1.79], [3.84, 9.62, 1.83], [6.82, 9.65, 1.85], [3.94, 4.65, 1.85], [4.6, 9.84, 22.17], [7.44, 8.48, 22.81], [7.35, 13.24, 23.09], [3.24, 3.05, 23.46], [3.14, 7.98, 23.46], [8.26, 5.86, 23.91], [8.46, 10.73, 23.94], [7.44, 6.04, 3.74], [7.48, 10.92, 3.8], [3.23, 6.0, 3.82], [3.23, 10.9, 3.83], [7.44, 4.85, 5.84], [7.51, 9.71, 5.9], [3.24, 9.71, 5.9], [3.16, 4.81, 5.92], [7.52, 13.38, 7.96], [7.49, 8.49, 7.94], [3.16, 8.48, 7.99], [3.17, 3.62, 7.98], [3.24, 2.38, 10.12], [3.07, 7.31, 10.09], [7.35, 7.36, 10.19], [7.46, 12.35, 10.22], [5.84, 9.07, 11.75], [6.28, 4.15, 12.09], [3.1, 6.03, 12.36], [1.15, 7.38, 13.6], [1.07, 2.54, 13.65], [5.25, 7.46, 13.66], [5.26, 12.33, 13.71], [1.05, 8.59, 15.81], [1.02, 3.7, 15.88], [5.26, 8.62, 15.86], [5.28, 3.74, 15.9], [1.02, 9.79, 17.91], [1.03, 4.91, 17.94], [5.26, 4.93, 17.97], [5.27, 9.81, 17.97], [1.01, 1.23, 20.01], [1.01, 6.11, 20.02], [5.26, 6.15, 20.05], [5.26, 11.01, 20.07], [1.13, 5.88, 2.39], [1.08, 1.12, 2.41], [5.35, 12.12, 3.08], [5.32, 7.29, 3.1], [8.24, 13.32, 3.77], [8.24, 8.43, 3.79], [2.42, 3.54, 3.82], [2.45, 8.41, 3.82], [5.32, 4.73, 4.47], [5.37, 9.61, 4.49], [1.08, 1.22, 5.19], [1.11, 6.13, 5.16], [6.66, 7.28, 5.86], [6.82, 12.1, 5.96], [3.85, 7.2, 5.99], [4.03, 2.39, 5.89], [1.09, 8.51, 6.47], [1.09, 3.52, 6.52], [5.32, 4.89, 7.26], [5.36, 9.77, 7.31], [8.22, 6.12, 7.94], [2.46, 10.96, 7.97], [5.3, 7.24, 8.6], [5.36, 12.14, 8.61], [1.09, 8.85, 9.36], [1.06, 3.54, 9.4], [6.99, 10.0, 9.74], [6.58, 4.94, 9.79], [4.03, 9.72, 9.93], [3.55, 4.92, 9.99], [1.0, 6.16, 11.03], [1.19, 1.43, 11.17], [5.3, 11.59, 11.36], [5.28, 6.57, 11.36], [0.22, 8.84, 11.89], [-0.13, 3.86, 11.95], [3.22, 8.46, 12.25], [3.15, 3.33, 12.34], [7.42, 11.1, 13.03], [7.44, 6.21, 13.11], [1.84, 9.96, 13.88], [4.67, 5.02, 13.91], [1.62, 4.96, 13.89], [4.61, 9.97, 13.86], [7.37, 8.72, 14.52], [7.41, 13.52, 14.47], [3.16, 2.5, 15.14], [3.17, 7.33, 15.12], [0.24, 1.3, 15.83], [0.25, 6.2, 15.86], [6.07, 11.09, 15.89], [6.05, 6.23, 15.9], [3.15, 9.89, 16.52], [3.15, 5.02, 16.53], [7.4, 13.4, 17.29], [7.38, 8.53, 17.3], [1.79, 7.35, 17.93], [1.8, 2.47, 17.94], [4.5, 7.37, 17.96], [4.5, 12.25, 17.97], [7.39, 6.18, 18.59], [7.39, 11.06, 18.6], [3.14, 9.72, 19.35], [3.15, 4.85, 19.38], [0.21, 3.61, 20.0], [0.22, 8.5, 20.0], [6.04, 3.68, 20.06], [6.03, 8.56, 20.07], [3.14, 7.39, 20.68], [3.13, 2.5, 20.69], [7.39, 5.94, 21.38], [7.4, 10.93, 21.4], [1.73, 4.75, 21.91], [1.76, 9.66, 21.92], [4.55, 4.93, 22.08], [9.53, 10.98, 8.05]], "top_of_the_easiest_route_A": [[2.21, 10.49, 0.03], [5.4, 8.66, 0.21], [7.33, 7.24, 1.54], [7.44, 12.09, 1.56], [3.24, 7.19, 1.64], [3.24, 2.31, 1.65], [5.28, 12.27, 22.18], [5.28, 7.36, 22.19], [1.08, 7.25, 22.24], [1.07, 2.35, 22.29], [2.49, 5.52, 24.07], [5.26, 6.21, 0.24], [5.37, 11.35, 0.3], [1.02, 3.48, 0.87], [1.04, 8.43, 1.06], [6.68, 4.68, 1.79], [3.84, 9.62, 1.83], [6.82, 9.65, 1.85], [3.94, 4.65, 1.85], [4.6, 9.84, 22.17], [7.44, 8.48, 22.81], [7.35, 13.24, 23.09], [3.24, 3.05, 23.46], [3.14, 7.98, 23.46], [8.26, 5.86, 23.91], [8.46, 10.73, 23.94], [7.43, 6.03, 3.75], [7.47, 10.92, 3.8], [3.21, 6.0, 3.81], [3.2, 10.89, 3.83], [7.44, 4.82, 5.86], [7.43, 9.7, 5.87], [3.19, 9.67, 5.89], [3.2, 4.79, 5.9], [7.42, 13.37, 7.97], [7.39, 8.5, 7.95], [3.17, 8.45, 7.98], [3.22, 3.6, 7.99], [3.06, 2.41, 10.18], [3.18, 7.2, 10.16], [7.37, 7.42, 10.21], [7.35, 12.2, 10.21], [6.64, 9.02, 12.28], [6.15, 3.98, 11.98], [2.86, 5.87, 12.49], [1.04, 7.27, 13.66], [1.37, 2.61, 13.81], [5.14, 7.56, 13.72], [5.28, 12.28, 13.78], [1.04, 8.57, 15.83], [1.13, 3.78, 15.9], [5.24, 8.64, 15.88], [5.33, 3.78, 15.89], [1.02, 9.8, 17.91], [1.07, 4.91, 17.99], [5.34, 4.97, 17.97], [5.27, 9.82, 17.98], [1.02, 1.24, 20.01], [1.03, 6.12, 20.03], [5.3, 6.16, 20.06], [5.27, 11.02, 20.07], [1.12, 5.89, 2.39], [1.07, 1.11, 2.4], [5.34, 12.12, 3.08], [5.31, 7.28, 3.09], [8.23, 13.31, 3.78], [8.23, 8.42, 3.79], [2.4, 3.53, 3.81], [2.42, 8.4, 3.82], [5.32, 4.72, 4.46], [5.32, 9.61, 4.46], [1.07, 1.19, 5.21], [1.08, 6.09, 5.22], [6.66, 7.26, 5.86], [6.68, 12.14, 5.87], [3.96, 7.23, 5.91], [3.97, 2.36, 5.89], [1.06, 8.41, 6.53], [1.06, 3.54, 6.44], [5.32, 4.89, 7.31], [5.28, 9.77, 7.3], [8.19, 10.98, 7.98], [8.2, 6.12, 7.91], [2.41, 10.94, 7.96], [2.42, 6.04, 8.0], [5.29, 7.23, 8.65], [5.29, 12.1, 8.64], [1.05, 8.46, 9.3], [1.05, 3.78, 9.1], [6.59, 9.81, 9.9], [6.71, 5.01, 9.91], [3.69, 9.68, 10.04], [3.9, 4.77, 10.14], [1.01, 6.1, 10.77], [0.98, 1.13, 10.48], [5.07, 11.43, 11.42], [5.23, 6.76, 11.43], [0.16, 8.81, 11.88], [3.02, 8.32, 12.34], [0.75, 3.54, 11.6], [7.34, 11.41, 12.67], [1.69, 9.95, 13.84], [4.85, 5.1, 13.81], [3.3, 3.39, 12.52], [4.54, 9.94, 13.86], [8.84, 9.67, 13.81], [7.42, 13.61, 14.41], [3.27, 2.5, 15.29], [3.12, 7.31, 15.12], [0.3, 1.38, 15.85], [0.29, 6.22, 16.0], [6.06, 11.08, 15.9], [6.11, 6.3, 15.85], [3.13, 9.85, 16.53], [3.22, 5.05, 16.58], [7.42, 13.39, 17.27], [7.41, 8.62, 17.2], [1.83, 7.38, 17.98], [1.83, 2.48, 17.96], [4.53, 7.38, 17.96], [4.54, 12.28, 17.96], [7.42, 6.25, 18.57], [7.41, 11.06, 18.62], [3.14, 9.74, 19.35], [3.2, 4.87, 19.39], [0.22, 3.62, 20.0], [0.23, 8.51, 20.0], [6.06, 3.69, 20.06], [6.04, 8.58, 20.06], [3.15, 7.4, 20.69], [3.14, 2.51, 20.69], [7.4, 5.93, 21.37], [7.4, 10.93, 21.41], [1.74, 4.75, 21.92], [1.76, 9.66, 21.92], [4.55, 4.93, 22.07], [7.56, 6.44, 13.01]]}, "notes_on_the_results": {"doubts": ["For Zr in place of Al, with one Al vacancy, at the boundary: its route along [1-10] passes a form with an atom on another element's site, and such routes weren't sought systematically."]}, "run_times": ["search for forms and paths on the learned potential PET-MAD, 2 runs (137 atoms): 45 to 3,823 s each on 16 vCPUs (AMD EPYC, AMD EPYC 9755).", "r²SCAN relaxations of forms, paths and saddles in the DFT code, 23 runs (137 atoms): 23 to 171 s each on one H100.", "force constants on the learned potential PET-MAD, from which DFT's optimiser starts, 20 runs (137 atoms): 61 to 371 s each on 8 vCPUs (AMD EPYC, AMD EPYC 9755, Intel Xeon).", "search for forms and paths on the learned potential PET-MAD, 21 runs (95 to 137 atoms): 2 to 537 s each on 8 vCPUs (AMD EPYC, AMD EPYC 9755, Intel Xeon).", "r²SCAN single point, with a search for lower electronic states, in the DFT code, 18 runs (137 atoms): 30 to 46 s each on one H100.", "PBEsol stresses of the perfect crystal, for its lattice, in the DFT code (6 atoms): 51 s on 16 vCPUs (AMD EPYC).", "PBEsol single point, with a search for lower electronic states, in the DFT code, 5 runs (137 atoms): 16 to 22 s each on one H100.", "RPBE stresses of the perfect crystal, for its lattice, in the DFT code (6 atoms): 49 s on 16 vCPUs (AMD EPYC).", "RPBE single point, with a search for lower electronic states, in the DFT code, 6 runs (137 to 138 atoms): 16 to 19 s each on one H100.", "r²SCAN single point, with a search for lower electronic states, in the DFT code (138 atoms): 25 s on one H200.", "PBEsol single point, with a search for lower electronic states, in the DFT code (138 atoms): 15 s on one H200.", "r²SCAN relaxations of forms, paths and saddles in the DFT code, 14 runs (95 atoms): 81 to 683 s each on 8 vCPUs (AMD EPYC 9755).", "r²SCAN single point, with a search for lower electronic states, in the DFT code, 6 runs (95 to 96 atoms): 247 to 592 s each on 8 vCPUs (AMD EPYC, AMD EPYC 9755).", "PBEsol single point, with a search for lower electronic states, in the DFT code, 3 runs (95 to 96 atoms): 120 to 158 s each on 8 vCPUs (AMD EPYC, AMD EPYC 9755).", "RPBE single point, with a search for lower electronic states, in the DFT code, 3 runs (95 to 96 atoms): 129 to 191 s each on 8 vCPUs (AMD EPYC, AMD EPYC 9755)."]}